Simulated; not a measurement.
{"formula": "ErHCl", "space_group": "R-3m", "property": "Seebeck coefficient against doping and temperature", "of": {"carriers": "holes"}, "method": {"name": "Boltzmann equation at a constant relaxation time, on r²SCAN's bands with spin–orbit coupling and without rVV10", "program": "VASP 6.6.1 and BoltzTraP2 26.3.1", "known_error": "In our tests on six undoped semimetals at 300 K, it had the wrong sign in four, and missed the measured coefficients by 9 to 177 μV/K. In later tests with our DFT code on ScAs and WSi₂, whose bands overlap by over 1 eV, it had the right signs, and missed their small coefficients by up to 7 μV/K. Our only test on a doped crystal whose bands overlap by over 0.1 eV in r²SCAN was Cu₃SbSe₄, which is really a semiconductor, and there it missed measured coefficients by up to 340 μV/K."}, "notes": ["The bands are VASP's, with its own PAW files, since our DFT code can't give spin–orbit coupling with the PAW files that we made to hold 4f in the core. So their gap without the coupling can differ from the ground state's.", "BoltzTraP2 interpolated the bands from 503 k-points that symmetry leaves distinct, and misses further points near the edges by about 1 meV.", "Each mass is that of one parabolic band with as many holes and the same conductivity or Seebeck coefficient. Those are of the holes alone, and count the undoped crystal's own among them.", "While one sign of carrier conducts, the coefficient depends on how the relaxation time changes with energy, and not on its length. The second set of values has scattering in proportion to the density of states, which in doped crystals missed measurements by more, nearly always falling short, and sometimes had the wrong sign. Among undoped semimetals it had the measured sign in CoSi, NbP, NbAs, TaAs and ScAs, but on r²SCAN's bands not in Fe₂VAl.", "Doping only moves the Fermi level in the static crystal's bands, which is crude at 10²¹ per cm³. Phonon drag and polarons are left out, and whether the crystal can be so doped or so heated isn't calculated.", "The remaining notes are on the crystal's structure and ground state.", "Er is calculated as trivalent, with its 4f electrons held in the core, so their moment and levels are left out. Its PAW file is pslibrary's, regenerated with an added f projector that was set by agreement with VASP."], "caution": "Some of these results are doubtful; see the notes after them.", "values": {"net_doping_per_cm3": [1e+18, 1e+19, 1e+20, 1e+21], "seebeck_coefficient_microvolt_per_K": {"300 K": [-23, -23, -22, 7], "600 K": [-33, -33, -31, 12], "900 K": [-36, -36, -33, 11]}, "seebeck_coefficient_with_scattering_by_density_of_states_microvolt_per_K": {"300 K": [46, 47, 58, 1], "600 K": [89, 89, 92, 10], "900 K": [87, 86, 85, 19]}, "seebeck_coefficient_by_axis_microvolt_per_K": {"a": {"300 K": [-23, -23, -22, 7], "600 K": [-32, -32, -30, 12], "900 K": [-35, -35, -32, 12]}, "c": {"300 K": [-39, -40, -50, 7], "600 K": [-76, -77, -87, -161], "900 K": [-98, -99, -108, -219]}}, "conductivity_over_relaxation_time_1e18_per_ohm_m_s": {"300 K": [50, 50, 49, 48], "600 K": [51, 51, 50, 48], "900 K": [53, 53, 52, 50]}, "conductivity_over_relaxation_time_by_axis_1e18_per_ohm_m_s": {"a": {"300 K": [74, 73, 71, 72], "600 K": [76, 75, 73, 73], "900 K": [78, 78, 76, 74]}, "c": {"300 K": [3.3, 3.3, 3.1, 0.076], "600 K": [2.5, 2.5, 2.3, 0.13], "900 K": [2.0, 2.0, 1.8, 0.25]}}, "undoped_seebeck_coefficient_microvolt_per_K": {"300 K": -23, "600 K": -33, "900 K": -36}, "undoped_seebeck_coefficient_with_scattering_by_density_of_states_microvolt_per_K": {"300 K": 46, "600 K": 89, "900 K": 87}, "undoped_seebeck_coefficient_by_axis_microvolt_per_K": {"a": {"300 K": -23, "600 K": -32, "900 K": -35}, "c": {"300 K": -39, "600 K": -76, "900 K": -98}}, "undoped_conductivity_over_relaxation_time_1e18_per_ohm_m_s": {"300 K": 50, "600 K": 51, "900 K": 53}, "undoped_conductivity_over_relaxation_time_by_axis_1e18_per_ohm_m_s": {"a": {"300 K": 74, "600 K": 76, "900 K": 78}, "c": {"300 K": 3.3, "600 K": 2.5, "900 K": 2.0}}, "undoped_carriers_of_each_sign_per_cm3": {"300 K": 5.5e+20, "600 K": 5.8e+20, "900 K": 6.2e+20}, "fermi_level_below_the_valence_band_top_eV": {"300 K": [0.42, 0.42, 0.43, 0.7], "600 K": [0.44, 0.44, 0.45, 0.7], "900 K": [0.46, 0.47, 0.48, 0.71]}, "conductivity_mass_in_electron_masses": {"300 K": [0.46, 0.47, 0.47, 0.58], "600 K": [0.48, 0.48, 0.48, 0.59], "900 K": [0.5, 0.5, 0.5, 0.6]}, "seebeck_mass_in_electron_masses": {"300 K": [0.29, 0.29, 0.29, 0.23], "600 K": [0.3, 0.3, 0.29, 0.24], "900 K": [0.3, 0.3, 0.29, 0.24]}, "highest_power_factor_over_relaxation_time_1e10_W_per_m_K2_s": {"300 K": 0.26, "600 K": 0.66, "900 K": 0.63}, "doping_at_that_power_factor_per_cm3": {"300 K": 9e+20, "600 K": 1e+21, "900 K": 1e+21}, "seebeck_coefficient_at_that_power_factor_microvolt_per_K": {"300 K": 8, "600 K": 12, "900 K": 11}, "overlap_of_these_bands_eV": 0.52}, "structure": {"cell": {"a": 3.676, "c": 26.955}, "sites": [["Er", "6c", 0, 0, 0.1172], ["H", "6c", 0, 0, 0.1971], ["Cl", "6c", 0, 0, 0.3885]], "relaxed_in": "r²SCAN+rVV10", "starting_structure": "a measured one from the Crystallography Open Database"}, "ground_state": {"method": "r²SCAN+rVV10", "program": "our DFT code", "energy_above_hull_meV_per_atom": 0, "magnetic_order_without_4f_moments": "none"}, "notes_on_the_results": {"notes": ["The undoped crystal's own electrons and holes change the coefficient by 10 μV/K or more up to 10²⁰ per cm³ at 300 K, up to 10²⁰ at 600 K and up to 10²¹ at 900 K, and the second set's often at heavier doping and lower temperature too. Those values, of which some even have their sign reversed, hang on the overlap, and on giving electrons and holes the same relaxation time. r²SCAN can close a real gap. In our DFT code and without spin–orbit coupling, HSE06 gives these bands no gap.", "The bands have an overlap of 0.52 eV, against an overlap of 0.61 eV without spin–orbit coupling. A narrow gap or an overlap can change much with the method, and these results with it. The 4f electrons of Er are held in the core. That leaves out their moments, which would scatter the carriers, and their levels, which may lie in the gap and trap them.", "Within 0.3 eV of their top, the valence bands have maxima at the zone-boundary point k = (0, 0, 1.5) (one valley). Here k is in the reciprocal axes of the conventional cell. Valleys with a barrier of under 15 meV between them count as one.", "If the real crystal has a gap, even HSE06 may leave it too narrow or closed, since the structure was relaxed without one, which can move the bonds that set it.", "The undoped values hang on the overlap, and the coefficient above all on the assumption that electrons and holes have the same relaxation time. At 300, 600 and 900 K the two sets disagree even in its sign, so the bands alone don't settle it.", "The values without an axis are for grains of all orientations side by side. It can conduct under 5% as well along c as it does at best, so the coefficient there is of little use, and a few carriers of the other sign can set it.", "The highest power factor is sought among the dopings of 10¹⁷ to 10²¹ per cm³ that give the coefficient the carriers' own sign, and leave the Fermi level within 0.5 eV of the overlap. At 600 and 900 K it is still rising at one of those limits. At 300, 600 and 900 K its coefficient is under 100 μV/K in size, so the carriers' own conduction of heat would leave a poor thermoelectric."]}, "run_times": {"this_property": ["VASP, r²SCAN single point, 2 runs (6 atoms): 33 s (64 k-points, light settings) and 53 s (512 k-points) on 4 vCPUs.", "VASP, r²SCAN single point with band energies (6 atoms, 512 k-points, bands at 591 k-points): 10 min on 4 vCPUs (AMD EPYC).", "VASP, r²SCAN+SOC single point with band energies, 3 runs (6 atoms, 578 k-points): from 8.3 min (bands at 49 k-points) to 14 min (bands at 285 k-points) on 16 vCPUs, summing to 33 min.", "BoltzTraP2, band interpolation and Boltzmann transport (6 atoms, 5 bands, 503 irreducible k-points): 6 s on 4 vCPUs (AMD EPYC).", "BoltzTraP2, band interpolation and search for valleys (6 atoms, 5 bands, 503 irreducible k-points): 5 s on 4 vCPUs (AMD EPYC).", "Together these used 9.5 vCPU-hours."]}}